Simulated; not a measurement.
{"formula": "In2AlCrO6", "space_group": "R3", "property": "band gap and magnetic moments under pressure", "method": {"name": "r²SCAN+U (U = 1 eV on Cr), from cells of slightly less and more volume with the shape and atoms relaxed, at 0 K", "program": "dft", "known_error": "In our tests of r²SCAN on nine mostly stiff crystals without moments, the gap's dE/d ln V was on average 1.0 eV from the measured one and its dE/dP 7 meV per GPa, though a soft crystal's error per GPa can be many times that, and those tests say nothing of a magnet's slopes."}, "notes": ["The remaining notes are on the crystal's structure and ground state.", "In our tests on oxides, the gap in r²SCAN with a U missed measured ones by 0.5 eV on average, and was about as often too wide as too narrow.", "r²SCAN+U can choose the wrong magnetic order, or give one to a crystal that really has none."], "caution": "Some of these results are doubtful; see the notes after them.", "values": {"gap_slope_with_pressure_meV_per_GPa": -0.8, "gap_slope_with_log_volume_eV": 0.15, "least_direct_gap_slope_with_log_volume_eV": -1.04, "log_moment_slope_with_log_volume": 0.16, "hydrostatic_bulk_modulus_GPa": 189}, "structure": {"cell": {"a": 5.201, "c": 13.564}, "sites": [["In", "3a", 0, 0, 0], ["In", "3a", 0, 0, 0.5], ["Al", "3a", 0, 0, 0.2175], ["Cr", "3a", 0, 0, 0.7161], ["O", "9b", 0.0572, 0.3388, 0.2875], ["O", "9b", 0.0652, 0.7106, 0.7908]], "relaxed_in": "r²SCAN+U (U = 1 eV on Cr)", "starting_structure": "a calculated one from the Alexandria database"}, "ground_state": {"method": "r²SCAN+U", "program": "dft", "energy_above_hull_meV_per_atom": 53, "band_gap_eV": 2.29, "magnetic_order": "ferromagnetic", "kind_of_order_is_decided_in_this_method": false}, "notes_on_the_results": {"notes": ["With 2% less and more volume (steps of 0.02 in ln V), and the shape and atoms relaxed, in the same magnetic order, the pressure changes by +3.92 and −3.65 GPa, which is a bulk modulus of 189 GPa. Each 1% of volume changes a by 0.24% and c by 0.52%.", "The r²SCAN+U gap changes by −6 meV when squeezed and by 0 meV when stretched, so dE/d ln V is 0.15 eV and dE/dP is −0.8 meV per GPa. The two sides differ, so that slope is rough.", "The least direct gap changes by +17 meV when squeezed and by −24 meV when stretched, so its dE/d ln V is −1.04 eV and its dE/dP is 5.5 meV per GPa.", "The integral of the spin density's size, which is 0.32 μB per atom, changes by −0.30% when squeezed and by +0.33% when stretched, so d ln m/d ln V is 0.16. The net moment doesn't change.", "A slope of under 1 eV in the volume is within the method's error, so even its sign is unsure.", "The remaining notes are on the crystal's structure and ground state.", "The magnetic order is undecided, since the lowest states are too close to rank with confidence.", "The gap depends on the order: in r²SCAN+U and on the same k-points, another state, with opposed spins and no net moment, has a gap that is 0.16 eV wider."]}, "run_times": {"this_property": ["r²SCAN+U relaxation in a fixed cell, 5 runs (10 atoms, 7×7×7 k-mesh, spin-polarised): from 12 s (2 steps) to 21 s (5 steps) on 16 vCPUs (AMD EPYC), summing to 83 s.", "r²SCAN+U single point with band energies, 3 runs (10 atoms, 7×7×7 k-mesh, bands at 41 k-points, spin-polarised): 10 s each on 16 vCPUs (AMD EPYC), summing to 30 s.", "Together these used 30 vCPU-minutes."]}}